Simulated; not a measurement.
{"formula": "Ce4PuO10", "space_group": "I4/mmm", "property": "relaxed structure and formation energy", "method": {"name": "r²SCAN", "program": "dft", "known_error": "On compounds of Pa to Cm in our tests, with or without rVV10, it missed over 50 measured formation enthalpies by 0.07 to 0.08 eV per atom and 147 volumes by 2.2% on average."}, "notes": ["A learned potential took the relaxation's first steps, and DFT finished it. No distortion of lower symmetry was looked for, except any that an order of spins or orbitals brings, so the crystal may be unstable against one.", "In our tests the cohesive energies of Th to Cm missed by up to 1 eV per atom.", "The density takes Pu's mass number as 244.", "A label such as Ce1 counts that element's sites, in the structure's order.", "The formation energy is relative to fcc Ce, distorted δ-Pu (not its usual form, antiferromagnetic in r²SCAN, unlike the real metal) and O₂ molecules.", "A partly filled 5f shell has several states in r²SCAN, and a calculation can end in one that is up to 0.1 eV per atom above the lowest, with another gap and another ranking of the magnetic orders.", "The moments on plutonium are the spins alone, without the orbital moment, which opposes the spin and is usually as large or larger. The real moments on plutonium, and their order, may be quite different, or they may vanish.", "Plutonium has no stable isotope, so this crystal is radioactive.", "r²SCAN can choose the wrong magnetic order, or give one to a crystal that really has none."], "caution": "Some of these results are doubtful; see the notes after them.", "values": {"formation_energy_eV_per_atom": -3.691, "cohesive_energy_eV_per_atom": 6.86, "band_gap_eV": 0.96, "gap_is_direct": false, "least_direct_gap_eV": 1.01, "density_g_per_cm3": 8.01, "volume_Å3_per_atom": 13.34, "magnetic_order": "ferromagnetic", "kind_of_order_is_decided_in_this_method": false, "net_moment_μB_per_formula_unit": 4.0, "dimensions_of_bonding": 3, "is_polar": false, "nearest_neighbours_Å": {"Pu–O": 2.34, "Ce–O": 2.35}, "neighbours": {"Ce1": "8 O at 2.35 Å [CeO₈ cube]", "Ce2": "8 O (4 at 2.35 and 4 at 2.36 Å) [CeO₈ cube]", "Pu": "8 O at 2.34 Å [PuO₈ cube]", "O1": "4 Ce at 2.35 Å", "O2": "2 Pu at 2.34 Å and 2 Ce at 2.36 Å", "O3": "4 Ce at 2.35 Å"}, "shortest_distances_of_other_pairs_Å": {"Ce–Pu": 3.83, "Ce–Ce": 3.84, "Pu–Pu": 3.84}}, "structure": {"cell": {"a": 3.839, "c": 27.15}, "sites": [["Ce", "4e", 0, 0, 0.1999], ["Ce", "4e", 0, 0, 0.4003], ["Pu", "2a", 0, 0, 0], ["O", "4d", 0, 0.5, 0.25], ["O", "8g", 0, 0.5, 0.0493], ["O", "8g", 0, 0.5, 0.1498]], "relaxed_in": "r²SCAN", "before_relaxation": {"source": "a guess, made by putting other elements into another crystal's structure, and relaxing or resizing it with learned potentials", "space_group": "I4/mmm", "cell": {"a": 3.837, "c": 27.139}, "sites": [["Ce", "4e", 0, 0, 0.2], ["Ce", "4e", 0, 0, 0.4], ["Pu", "2a", 0, 0, 0], ["O", "4d", 0, 0.5, 0.25], ["O", "8g", 0, 0.5, 0.0487], ["O", "8g", 0, 0.5, 0.1497]]}}, "notes_on_the_results": {"notes": ["Through its 8 O, Ce1 shares edges with 12 Ce. Through its 8 O, Ce2 shares edges with 8 Ce and 4 Pu. Through its 8 O, Pu shares edges with 8 Ce and 4 Pu.", "No energy above the hull was calculated in this method.", "The magnetic order is undecided, since the lowest states are too close to rank with confidence.", "An order of the f orbitals shifts atoms by up to 0.01 Å, which is averaged out in the structure that is given.", "Both edges of the gap belong to the majority spin. Its gap is called direct or indirect in the zone of the calculated cell, which is twice as large as the crystal's primitive cell and folds its bands. r²SCAN puts the filled 5f levels of plutonium too high and the empty ones too low, so the real gap may be much wider than r²SCAN's, as it was by 1.5 to 2 eV in our tests of three dioxides.", "The f electrons can settle in several states here, and a plain start needn't reach the lowest. So after a first relaxation and search of the magnetic orders, the DFT code searched for it, on coarse settings and with no symmetry imposed. The r²SCAN structure and order were then found again, starting from that search's orbitals, which may have less symmetry than the structure that is given. A lower state may still exist, as in a larger cell. Each search of the orbitals was also tried with a negligible U, of 10⁻⁶ eV, which can change where it ends. The crystal isn't compared with competing phases, since their orbitals weren't searched in that way. The ground state wasn't run with spin–orbit coupling, since such a run can't be started from chosen orbitals here."]}, "run_times": {"relaxation_and_ground_state": ["The learned potential PET-OMat, first guess at the structure, which DFT may not use (15 atoms): 9 s on 4 vCPUs (AMD EPYC).", "r²SCAN single point, 15 runs (spin-polarised): from 48 s (15 atoms, 49 k-points) to 14 min (30 atoms, 80 k-points, light settings) on 4 vCPUs (Intel Xeon), summing to 79 min.", "r²SCAN single point, 24 runs (spin-polarised): from 30 s (15 atoms, 200 k-points) to 13 min (60 atoms, 30 k-points, light settings) on 16 vCPUs, summing to 1.7 h.", "r²SCAN single point (120 atoms, 48 k-points, spin-polarised, light settings): 45 min on 32 vCPUs (Intel Xeon).", "r²SCAN relaxation, 7 runs (spin-polarised): from 61 s (15 atoms, 120 k-points, 7 steps) to 50 min (60 atoms, 60 k-points, 2 steps) on 16 vCPUs, summing to 83 min.", "r²SCAN search for the lowest filling of the orbitals, 6 runs (spin-polarised, light settings): from 8.1 min (30 atoms, 10 k-points) to 47 min (60 atoms, 8 k-points) on 4 vCPUs (Intel Xeon), summing to 2.3 h.", "r²SCAN single point with band energies, 3 runs (30 atoms, 120 k-points, spin-polarised): from 9.4 min (bands at 60 k-points) to 11 min (bands at 94 k-points) on 16 vCPUs (Intel Xeon), summing to 30 min.", "Together these used 96 vCPU-hours."]}}